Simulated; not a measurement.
{"formula": "Li3MnRuO6", "space_group": "C2", "property": "Mössbauer parameters", "of": {"nucleus": "99Ru"}, "method": {"name": "r²SCAN", "program": "dft", "known_error": "In our tests its isomer shifts missed 11 measured ones by 0.06 mm/s on average, of a range of 1.9."}, "notes": ["The parameters are for atoms at rest. Velocities are for the γ ray of 89.4 keV. They are calculated without the U, on the structure and in the magnetic order that r²SCAN+U gave. The coupling is eQVzz, for the excited level's tabulated quadrupole moment Q of +231 mb (Stone, IAEA, INDC(NDS)-0833, 2021).", "The hyperfine field rests on the calculated magnetic order, leaves out its orbital and dipolar parts, which can be as large, and isn't given as a value. In our tests on two oxides, with parallel spins, it was 0.9 and 2.9 times the measured one.", "The isomer shift is against Ru metal, from the density at the nucleus by a straight line that is fitted to the measured shifts of 11 sites. Four of those are complex ions, which we calculated in salts of our own choice. We haven't compared this nucleus's calculated couplings with measured ones.", "The gradients are those of the magnetic state, whose order, uneven filling of the orbitals or slight distortion can give a site a gradient or an asymmetry that the structure's symmetry forbids.", "The gradient at Ru depends on how its open d shell is filled, which spin–orbit coupling, left out here, can change. In our tests on four salts of Fe with nearly degenerate d orbitals, the splittings were mostly 1.6 to 3 times too large.", "The remaining notes are on the crystal's structure and ground state.", "r²SCAN+U can choose the wrong magnetic order, or give one to a crystal that really has none."], "caution": "The crystal's structure or ground state is in some doubt; see the notes after the results.", "structure": {"cell": {"a": 4.948, "b": 8.813, "c": 5.028, "beta": 107.29}, "sites": [["Li", "2a", 0, 0, 0], ["Li", "2a", 0, 0.3191, 0], ["Li", "2b", 0, 0.1532, 0.5], ["Mn", "2b", 0, 0.4895, 0.5], ["Ru", "2b", 0, 0.8162, 0.5], ["O", "4c", 0.2227, 0.6499, 0.7147], ["O", "4c", 0.2376, 0.3402, 0.7218], ["O", "4c", 0.2519, 0.4707, 0.279]], "relaxed_in": "r²SCAN+U (U = 1.7 eV on Mn)", "starting_structure": "a calculated one from the Open Quantum Materials Database"}, "values": {"sites": {"Ru": {"isomer_shift_mm_per_s": 0.06, "quadrupole_coupling_mm_per_s": 0.26, "Vzz_1e21_V_per_m2": 3.39, "asymmetry": 0.39, "Vzz_axis": "at 64° to its shortest bond (to O)", "contact_hyperfine_field_T": null}}}, "ground_state": {"method": "r²SCAN+U", "program": "dft", "energy_above_hull_meV_per_atom": 35, "magnetic_order": "ferrimagnetic"}, "notes_on_the_results": {"notes": ["At Ru the calculation gives a contact hyperfine field of size 57.2 T.", "By Löwdin's projections, Ru's d orbitals hold 5.99 electrons, and dxy + dx²−y² − (dxz + dyz)/2 − dz² is −0.01, with z along the axis of Vzz. These counts move charge from anions to cations, so they compare only between sites with like neighbours, and to about 0.03 electron. A positive imbalance makes Vzz more positive, but uneven p orbitals, which aren't counted, often outweigh it.", "The remaining notes are on the crystal's structure and ground state.", "The crystal has moments on Ru, which has no U, and in our tests on such compounds the gap in r²SCAN+U was typically a third of HSE06's.", "The ground state leaves out spin–orbit coupling, which is strong on Ru, and can change or remove the moments, and with them the order and any gap."]}, "run_times": {"this_property": ["r²SCAN single point (11 atoms, 100 k-points, spin-polarised): 12 s on 4 vCPUs (Intel Xeon).", "r²SCAN single point (11 atoms, 448 k-points, spin-polarised): 14 s on 16 vCPUs (Intel Xeon).", "r²SCAN single point with electric field gradients (11 atoms, 448 k-points, spin-polarised): 33 s on 16 vCPUs (Intel Xeon).", "r²SCAN single point (11 atoms, 448 k-points, spin-polarised): 23 s on 16 vCPUs (Intel Xeon).", "Together these used 19 vCPU-minutes."]}}